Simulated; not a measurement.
{"formula": "Ca5MgIn4", "space_group": "P4/mmm", "property": "Bader charges", "method": {"name": "r²SCAN, with Bader's analysis of the density", "program": "our DFT code", "known_error": "In our tests on over 100 crystals, our DFT code's and VASP's mean charges of an element differed by 0.01 e in the median, and by about 0.3 e at most, in perchlorates, where our DFT code's match a calculation with all the electrons."}, "notes": ["Sites are numbered by element in the order of the structure's list, and are given only where an element's atoms differ by 0.05 e or more.", "A Bader charge is not an oxidation state: in a salt it's usually smaller, and in an alloy it also counts how the atoms share the space.", "Our own script averages the atoms' charges, and gives any maximum of the density on a bond between two like atoms of a non-metal or metalloid to those atoms.", "Electrons between the atoms, as in an electride, count as an atom's unless the density has a maximum there."], "structure": {"cell": {"a": 3.855, "c": 19.383}, "sites": [["Ca", "1a", 0, 0, 0], ["Ca", "2g", 0, 0, 0.1967], ["Ca", "2g", 0, 0, 0.3935], ["Mg", "1d", 0.5, 0.5, 0.5], ["In", "2h", 0.5, 0.5, 0.0971], ["In", "2h", 0.5, 0.5, 0.298]], "relaxed_in": "r²SCAN", "starting_structure": "a calculated one from the Alexandria database"}, "values": {"mean_charges_e": {"Ca": 1.29, "Mg": -0.86, "In": -1.39}, "charges_of_unlike_sites_e": {"Ca1": 1.3, "Ca2": 1.31, "Ca3": 1.26, "In1": -1.3, "In2": -1.49}, "mean_basin_volumes_Å3": {"Ca": 16.1, "Mg": 38.7, "In": 42.3}}, "ground_state": {"method": "r²SCAN", "program": "our DFT code", "energy_above_hull_meV_per_atom": 17, "magnetic_order": "none"}, "run_times": {"this_property": ["Our DFT code, r²SCAN single point with Bader charges (10 atoms, 324 k-points): 26 s on 4 vCPUs (AMD EPYC)."]}}